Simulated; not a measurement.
{"formula": "SrCo2F6", "space_group": "P-31m", "property": "magnetic ground state among collinear orders", "method": {"name": "r²SCAN+U (U = 2.3 eV on Co)", "program": "dft", "known_error": "On oxides and halides with a U in our tests, it told rightly whether a magnet has a net moment or is an antiferromagnet in 158 of 184, missed measured ordered moments by 0.3 μB on average, and gave an order to 10 of 11 that really have none. Its competing phases and elements may have used one too. Put on one zero, their energies agreed within 0.13 meV per atom in nine of ten, but about one magnetic run in fifty ended in another state."}, "notes": ["The moments are spins alone, and a site's is that within a sphere whose radius is about 0.4 of its atom's shortest bond.", "In our tests on five chlorides and bromides, the gap in r²SCAN with a U was up to 1.5 eV too narrow. We have tested no fluoride, whose gap may be several eV too narrow."], "caution": "Some of these results are doubtful; see the notes after them.", "values": {"magnetic_order": "ferromagnetic", "kind_of_order_is_decided_in_this_method": false, "net_moment_μB_per_formula_unit": 6.0, "magnetisation_T": 0.54, "site_moments_μB": {"Co": 2.65, "F": 0.06}, "list_of_orders": [{"order": "spins opposed in none of the Co–Co pairs at 3.10 Å, all at 5.17 Å and none at 6.20 Å", "energy_meV_per_magnetic_atom": 0.0}, {"order": "parallel spins", "energy_meV_per_magnetic_atom": 0}, {"order": "spins opposed in 1/3 of the Co–Co pairs at 3.10 Å, none at 5.17 Å and all at 6.20 Å", "energy_meV_per_magnetic_atom": 1.5}, {"order": "spins opposed in 1/3 of the Co–Co pairs at 3.10 Å, all at 5.17 Å and all at 6.20 Å", "energy_meV_per_magnetic_atom": 1.5}, {"order": "spins opposed in all of the Co–Co pairs at 3.10 Å, all at 5.17 Å and all at 6.20 Å", "energy_meV_per_magnetic_atom": 4.5}]}, "structure": {"cell": {"a": 5.37, "c": 5.166}, "sites": [["Sr", "1a", 0, 0, 0], ["Co", "2d", "1/3", "2/3", 0.5], ["F", "6k", 0.358, 0, 0.2881]], "relaxed_in": "r²SCAN+U (U = 2.3 eV on Co)", "starting_structure": "a calculated one from the Alexandria database"}, "ground_state": {"method": "r²SCAN+U", "program": "dft", "energy_above_hull_meV_per_atom": 27}, "notes_on_the_results": {"notes": ["By their coarse meshes of k-points, the list's energies can be several meV off.", "The magnetic order is undecided, since the lowest states are too close to rank with confidence. One of them has opposed spins and no net moment, and the values are for another.", "This is the lowest state found from ten collinear starts. The list's distances and energies, per Co, are from rougher runs with fewer k-points, on the structure relaxed from parallel spins. With the full k-points, and relaxed only where that promised a gain, the best other state lies within 0.1 meV per Co of it. In the rougher runs, an opposed order at +1.5 meV per Co has a gap in r²SCAN+U that is 0.07 eV wider than parallel spins'. The list leaves out further states, from +1.5 up.", "The electrons with a U may settle in several states, and this is the lowest that a search found in this cell."]}}